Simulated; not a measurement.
{"formula": "VMn4Ga3", "space_group": "P4/mmm", "property": "magnetocrystalline anisotropy and orbital moments", "method": {"name": "r²SCAN with spin–orbit coupling, in the projected form, by second variation, summed by tetrahedra", "program": "dft", "known_error": "On 20 ferromagnetic metals in our tests, given their measured structures and orders, it had the measured easy direction for 16 and the anisotropy constant within a factor of two for 10, but another order can reverse its sign. r²SCAN has no unique form for spins that can tilt. On 60 random magnets with small cells, in the DFT code but with smearing, older PAW data and coarser k-meshes, the spin–orbit part in its multicollinear form, which we trust less, differed from the projected form's by a median of 21%, and had the other sign for 6. In the projected form, second variation came within 10% of self-consistent runs for 56 of the 58 of those that had both."}, "notes": ["The anisotropy is for 0 K, and includes the dipolar energy. We haven't tested the orbital moments against measurements.", "The remaining notes are on the crystal's structure and ground state.", "r²SCAN can give a metal moments that are too large, or that the real one lacks, and can choose the wrong order.", "r²SCAN's large moments on Mn made several metals' volumes over 5% too large in our tests."], "structure": {"cell": {"a": 3.134, "c": 11.579}, "sites": [["V", "1a", 0, 0, 0], ["Mn", "2h", 0.5, 0.5, 0.122], ["Mn", "2h", 0.5, 0.5, 0.3754], ["Ga", "1b", 0, 0, 0.5], ["Ga", "2g", 0, 0, 0.2454]], "relaxed_in": "r²SCAN", "starting_structure": "a calculated one from the Alexandria database"}, "values": {"anisotropy_constant_MJ_per_m3": -0.12, "anisotropy_energy_meV_per_magnetic_atom": -0.017, "easy_plane_at_right_angles_to": "c", "direction_is_clear_of_the_k_point_error": true, "field_that_turns_it_out_of_the_plane_T": 0.25, "spin_magnetisation_T": 1.18, "orbital_moments_μB": {"spins along c": {"V": -0.021, "Mn1": 0.009, "Mn2": 0.014, "Ga1": -0.003, "Ga2": -0.003}, "spins along a": {"V": -0.022, "Mn1": 0.009, "Mn2": 0.018, "Ga1": -0.003, "Ga2": -0.002}}}, "ground_state": {"method": "r²SCAN", "program": "dft", "energy_above_hull_meV_per_atom": 54, "magnetic_order": "ferrimagnetic"}, "notes_on_the_results": {"notes": ["In the calculated order, spins are opposed in all of the Mn1–V pairs at 2.63 Å and in none of the Mn1–Mn1 pairs at 2.83 Å. An element's sites are numbered as they come in the structure. The real crystal's pattern can be another.", "Spin–orbit coupling is added to the collinear state by second variation. In r²SCAN the spin moments within atomic spheres are V −1.97, Mn1 3.46, Mn2 3.51, Ga1 −0.09, Ga2 −0.10 μB. The magnetic atoms are taken to be those of V, Mn1 and Mn2.", "The spins lie in the plane at right angles to c. Along c they cost 0.0167 meV per magnetic atom more, so K = −0.117 MJ/m³, to within about 0.006 from the k-points and how they are summed.", "In meV per magnetic atom, the energy along a less that along c is made of −0.0271 from spin–orbit coupling in second variation with smearing, −0.0015 from removing the smearing and +0.0119 from the dipolar fields between the atoms (without a sample's shape). Half the change in each element's spin–orbit energy is V −0.0038, Mn −0.0191, Ga −0.0034. That splits what two elements cause together equally between them, and would add up to the first part if second order were exact.", "Orbital moments are means over a site's atoms, projected on orthogonalised (Löwdin) atomic orbitals, in second variation, and positive where parallel to the atom's spin.", "As a magnet it has no easy axis, and so no magnetic hardness.", "The dipolar part is summed over the spin density of the run without spin–orbit coupling. It leaves out each atom's field on itself, taking an atom to be all the points that lie nearest to it. With touching spheres as the atoms, it would be +0.0118 meV per magnetic atom, in place of +0.0119.", "In its projected form, r²SCAN sees the spin density only along the direction that is being tested, so a tilt of the spins away from that direction has no exchange field.", "The finest k-mesh has 3,456 points. The directions' energies are summed on it by tetrahedra, which have no smearing but converge more slowly with the k-mesh. The density, the spin and orbital moments and the elements' shares have a Gaussian smearing of 0.1 eV. The PAW data and the cutoff, of 528 eV, are the defaults of the DFT code."]}, "run_times": {"this_property": ["r²SCAN single point (8 atoms, 432 k-points, spin-polarised): 21 s on 4 vCPUs (Intel Xeon).", "NumPy and SciPy, dipolar sum over the spin density: 4 s on 4 vCPUs (Intel Xeon).", "r²SCAN single point with force-theorem magnetic anisotropy, continued from the converged state (8 atoms, 432 k-points, 3,456-point k-mesh for the non-self-consistent bands, spin-polarised): 2.7 min on 4 vCPUs (Intel Xeon).", "Together these used 13 vCPU-minutes."]}}